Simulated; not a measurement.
{"formula": "BaSr3Cu8(BO3)8", "space_group": "P222", "property": "magnetic ground state among collinear orders", "method": {"name": "r²SCAN", "program": "dft", "known_error": "On insulators without a U in our tests, it told rightly whether a magnet has a net moment or is an antiferromagnet in 124 of 135, missed measured ordered moments by 0.4 μB on average, and gave an order to 9 of 22 that really have none. Its competing phases and elements may have used any of our builds. Put on one zero, their energies agreed within 0.13 meV per atom in nine of ten, but about one magnetic run in fifty ended in another state."}, "notes": ["The moments are spins alone, and a site's is that within a sphere whose radius is about 0.4 of its atom's shortest bond.", "A label such as Cu1 counts that element's sites, in the structure's order."], "caution": "Some of these results are doubtful; see the notes after them.", "structure": {"cell": {"a": 6.828, "b": 9.017, "c": 9.027}, "sites": [["Ba", "1a", 0, 0, 0], ["Sr", "1b", 0.5, 0, 0], ["Sr", "1g", 0, 0.5, 0.5], ["Sr", "1h", 0.5, 0.5, 0.5], ["Cu", "4u", 0.2333, 0.3865, 0.8842], ["Cu", "4u", 0.2831, 0.1157, 0.3859], ["B", "4u", 0.2496, 0.297, 0.2051], ["B", "4u", 0.2656, 0.2062, 0.7024], ["O", "4u", 0.2221, 0.4016, 0.0979], ["O", "4u", 0.2469, 0.3552, 0.67], ["O", "4u", 0.2593, 0.1755, 0.8519], ["O", "4u", 0.257, 0.3292, 0.3545], ["O", "4u", 0.2677, 0.1478, 0.1743], ["O", "4u", 0.2918, 0.0989, 0.5977]], "relaxed_in": "r²SCAN", "starting_structure": "a calculated one from the Materials Project"}, "values": {"magnetic_order": "antiferromagnetic", "kind_of_order_is_decided_in_this_method": true, "net_moment_μB_per_formula_unit": 0.0, "site_moments_μB": {"Cu1": [0.65, -0.65], "Cu2": [0.65, -0.65], "O2": [0.09, -0.09], "O3": [0.07, -0.07], "O4": [0.08, -0.08], "O5": [0.08, -0.08]}, "list_of_orders": [{"order": "spins opposed in all of the Cu1–Cu1 pairs at 2.90 Å, all of the Cu2–Cu2 pairs at 2.91 Å, none at 3.56 Å, all at 3.57 Å, none of the Cu1–Cu1 pairs at 3.72 Å, all at 3.74 Å, none at 4.24 Å and all at 4.26 Å", "energy_meV_per_magnetic_atom": -15.6}, {"order": "spins opposed in all of the Cu1–Cu1 pairs at 2.90 Å, all of the Cu2–Cu2 pairs at 2.91 Å, all at 3.56 Å, none at 3.57 Å, none of the Cu1–Cu1 pairs at 3.72 Å, all at 3.74 Å, all at 4.24 Å and none at 4.26 Å", "energy_meV_per_magnetic_atom": -15.5}, {"order": "spins opposed in all of the Cu1–Cu1 pairs at 2.90 Å, all of the Cu2–Cu2 pairs at 2.91 Å, none at 3.56 Å, all at 3.57 Å, all of the Cu1–Cu1 pairs at 3.72 Å, none at 3.74 Å, none at 4.24 Å and all at 4.26 Å", "energy_meV_per_magnetic_atom": -15.5}, {"order": "the ground state's order (spins opposed in all of the Cu1–Cu1 pairs at 2.90 Å, all of the Cu2–Cu2 pairs at 2.91 Å, all at 3.56 Å, none at 3.57 Å, none of the Cu1–Cu1 pairs at 3.72 Å, all at 3.74 Å, none at 4.24 Å and all at 4.26 Å)", "energy_meV_per_magnetic_atom": -15.3}, {"order": "parallel spins", "energy_meV_per_magnetic_atom": 0}]}, "ground_state": {"method": "r²SCAN", "program": "dft", "energy_above_hull_meV_per_atom": 36}, "notes_on_the_results": {"notes": ["By their coarse meshes of k-points, the list's energies can be several meV off.", "Spins are opposed in all of the Cu1–Cu1 pairs at 2.93 Å and in all of the Cu2–Cu2 pairs at 2.93 Å. The spins form alternating (120) layers, 1.9 Å apart.", "No state is clearly lower than this one, of those found from 47 collinear starts. The list's distances and energies, per Cu, are from rougher runs with fewer k-points, on the structure relaxed from parallel spins. With the two compared states relaxed and with the full k-points, this state lies 16.6 meV per Cu below parallel spins. The list leaves out further states, from −15.4 up.", "Without a U, the gap in r²SCAN of a compound with moments on an open d shell can be several times too narrow."]}}